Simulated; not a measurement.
{"material": "ErGa₃ on c-BN(110)", "family": "contacts to nitride semiconductors", "design": {"semiconductor": "c-BN", "face": "(110)", "contact": "ErGa3"}, "name": "ErGa₃ on c-BN(110)", "semiconductor": "c-BN", "semiconductor_face": "(110)", "contact": "ErGa3", "contact_structure": "relaxed from COD 1525486", "contact_space_group": "Pm-3m", "spin": "none, so any magnetic order is left out", "terminating_element": null, "segregated_element": null, "method": "Periodic cells of alternating semiconductor and contact, each with two interfaces and its own orientation of the contact, which takes the strain. The learned potential PET-MAD chose each cell's endings and arrangement. Our DFT code then relaxed all but the semiconductor's middle in r²SCAN (PAW, 480 eV). A barrier joins r²SCAN's Fermi level to the bulk's HSE06 band edges through the electrostatic potential in that middle, with spin–orbit coupling in the valence edge. It and the interface energy are means of the cell's two interfaces. The interface energy is against the bulk semiconductor and the strained contact, whose strain energy is the learned potential's, at the chemical potentials given, which are in the middle of any range that is left free, and against the pure element for any added atoms. That with no reservoir has each cell at the potentials that favour it least, of those that the two crystals allow. A relaxation has settled once its forces are under 0.12 eV/Å and the next step promises under 0.03 eV, or once they are under 0.35 eV/Å and two steps have gained under 0.03 eV.", "check_against_measurements": {"summary": "This method failed its comparison with measurements on such contacts. Against published electron barriers of 13 contacts on GaN and AlN, it was 1.16 eV off (root mean square), though studies of n-type and p-type layers differ by more than that among themselves. Within one study, the difference between two contacts was 1.00 eV off, which is worse than the 0.42 eV of predicting none. AlGaN₂, BN, most compounds and interface energies are unchecked. That comparison came before the search was made to favour stoichiometric faces, and a rerun of most of its cases was still worse than predicting none. The calculated gaps of GaN and AlN are 3.15 and 5.61 eV, against a measured 3.43 (Liu et al., MRS Proceedings) and 6.02 (Physical Review B 82, 075208, 2010). So these values are this method's, and aren't known to be a real contact's.", "properties": {}}, "known_limit": "Where our DFT code holds a lanthanide's 4f shell in the core, it uses pslibrary's PAW files with an added f projector. That projector was set by agreement with VASP, so a repeat in VASP isn't wholly independent.", "notes": ["the 4f electrons of Er are held in the core, as for a trivalent atom", "every interface is clean and at 0 K; the search lets the outer 3 to 4 Å of each crystal mix, which for a reactive metal can take up most or all of the contact, as that may be only 11 Å thick", "the search is short and can miss the lowest arrangement, and the barriers have no image lowering or band bending", "the k-mesh is shifted to leave out the zone's centre, so states at a band's very edge aren't sampled; a negative barrier means that the Fermi level lies in the band, and its size is rough", "VASP supplied the band edges' small steps from the k-mesh to the true extrema, and the spin–orbit shift", "the learned potential was given Y in place of Er", "in choosing the cells, any more or less N than a stoichiometric face has was priced at whichever end of the semiconductor's range of chemical potentials favours it least"], "caution": "Some of these results are doubtful; see the notes after them.", "electron_barrier_eV": 2.41, "hole_barrier_eV": 3.37, "hse06_band_gap_eV": 5.78, "interface_energy_J_per_m2": 3.01, "interface_energy_with_no_reservoir_J_per_m2": 3.63, "values_are": "means over the cells", "cells_without_a_result": 0, "barrier_standard_error_eV": 0.19, "barrier_standard_error_is": "from the difference between a cell's two interfaces", "chemical_potentials_against_the_elements_eV": {"B": -1.32, "N": -1.32, "Er": -1.09, "Ga": -0.36}, "cells": [{"contact_face": "(100)", "contact_strains_percent": [5.3, -0.7], "area_angstrom2": 55.4, "formula": "B89Er12Ga28N90", "electron_barrier_eV": 2.58, "hole_barrier_eV": 3.2, "interface_energy_J_per_m2": 2.87, "rough_electron_barriers_at_the_semiconductors_upper_and_lower_faces_from_the_field_in_its_middle_eV": [2.86, 2.3], "k_mesh": [6, 2, 1], "largest_force_eV_per_angstrom": 0.236, "relaxation_settled": false, "thickest_mixed_layer_angstrom": 0.0, "contact_atoms": 40, "contact_atoms_over_3.6_angstrom_from_the_semiconductors": 29, "structure_from_the_learned_potential": {"lattice_angstrom": [[2.555, 3.613, 0.0], [-10.22, 7.227, 0.0], [-4.608, 0.752, 35.325]], "species": ["Ga", "Ga", "Ga", "Ga", "Ga", "Ga", "Ga", "Er", "Er", "Er", "N", "N", "N", "N", "N", "N", "B", "B", "B", "B", "B", "B", "N", "B", "N", "N", "N", "N", "B", "B", "B", "B", "N", "B", "N", "N", "N", "N", "N", "B", "B", "N", "B", "B", "B", "B", "B", "N", "N", "N", "N", "B", "N", "N", "B", "B", "B", "N", "N", "N", "N", "N", "N", "B", "B", "B", "B", "B", "B", "N", "N", "N", "N", "N", "N", "B", "B", "B", "B", "B", "B", "N", "N", "N", "N", "N", "N", "B", "B", "B", "B", "B", "B", "N", "N", "N", "N", "N", "N", "B", "B", "B", "B", "B", "B", "N", "N", "N", "N", "N", "N", "B", "B", "B", "B", "B", "B", "N", "N", "N", "N", "N", "N", "B", "B", "B", "B", "B", "B", "B", "B", "B", "N", "B", "B", "B", "N", "N", "N", "N", "N", "B", "B", "N", "B", "N", "N", "B", "N", "B", "N", "B", "N", "B", "B", "B", "B", "B", "B", "N", "N", "N", "N", "N", "N", "B", "B", "B", "N", "B", "B", "B", "N", "N", "N", "N", "N", "B", "B", "B", "B", "B", "B", "N", "N", "N", "N", "N", "N", "Er", "Er", "Er", "Ga", "Ga", "Ga", "Ga", "Ga", "Ga", "Ga", "Ga", "Ga", "Ga", "Ga", "Ga", "Er", "Er", "Er", "Ga", "Ga", "Ga", "Ga", "Ga", "Ga", "Ga", "Ga", "Ga", "Er", "Er", "Er"], "cartesian_positions_angstrom": [[-5.883, 7.128, -12.334], [-0.187, 0.173, -12.486], [-3.452, 7.979, -12.221], [-4.083, 2.775, -12.746], [-2.182, 4.124, -11.838], [0.046, 2.654, -11.896], [-8.079, 6.058, -11.586], [-2.388, 1.523, -10.444], [-7.95, 8.665, -10.397], [-5.084, 6.625, -9.261], [-6.207, 4.582, -8.424], [-6.601, 8.135, -8.449], [-1.239, 4.47, -8.332], [-3.759, 4.505, -8.342], [1.237, 4.426, -8.33], [-9.024, 8.042, -8.328], [-5.044, 3.86, -8.089], [-2.529, 3.827, -8.075], [-7.735, 7.364, -8.064], [-0.05, 0.15, -8.047], [-0.02, 3.756, -8.015], [-6.397, 8.965, -7.118], [-7.689, 6.254, -7.09], [-6.356, 5.384, -7.083], [-2.545, 2.707, -7.048], [-2.522, 6.344, -7.057], [-0.017, 2.66, -7.026], [-7.704, 9.896, -7.041], [-1.272, 5.464, -7.012], [1.251, 1.782, -7.006], [-1.298, 1.809, -6.991], [-3.821, 5.47, -6.982], [-5.095, 6.256, -6.972], [-5.106, 7.192, -5.767], [-6.41, 8.093, -5.796], [-3.835, 8.108, -5.764], [-1.268, 4.533, -5.743], [-1.297, 0.895, -5.735], [-8.958, 8.108, -5.753], [-7.674, 7.184, -5.742], [-5.101, 3.638, -5.723], [-3.801, 4.518, -5.73], [-0.01, -0.009, -5.699], [-0.015, 3.62, -5.683], [-2.545, 3.639, -5.692], [-6.392, 9.014, -4.486], [-6.378, 5.416, -4.477], [-7.674, 6.307, -4.485], [-7.672, 9.927, -4.473], [-0.008, 2.702, -4.467], [-2.548, 6.333, -4.478], [1.278, 1.798, -4.457], [-5.111, 6.328, -4.456], [-2.546, 2.712, -4.467], [-1.283, 1.807, -4.44], [-1.276, 5.437, -4.447], [-3.838, 5.438, -4.45], [-6.387, 8.13, -3.194], [-3.832, 4.517, -3.194], [-6.387, 4.517, -3.194], [-1.278, 4.517, -3.194], [-8.942, 8.13, -3.194], [-1.278, 0.903, -3.194], [-7.665, 7.227, -3.194], [-5.11, 3.613, -3.194], [-5.11, 7.227, -3.194], [-2.555, 3.613, -3.194], [-10.22, 7.227, -3.194], [0.0, 3.613, -3.194], [-7.665, 6.323, -1.916], [-2.555, 6.323, -1.916], [-5.11, 6.323, -1.916], [-2.555, 2.71, -1.916], [-7.665, 9.936, -1.916], [0.0, 2.71, -1.916], [-6.387, 9.033, -1.916], [-3.832, 5.42, -1.916], [-6.387, 5.42, -1.916], [-1.278, 5.42, -1.916], [1.278, 1.807, -1.916], [-1.278, 1.807, -1.916], [-6.387, 8.13, -0.639], [-3.832, 4.517, -0.639], [-6.387, 4.517, -0.639], [-1.278, 4.517, -0.639], [-8.942, 8.13, -0.639], [-1.278, 0.903, -0.639], [-7.665, 7.227, -0.639], [-5.11, 3.613, -0.639], [-5.11, 7.227, -0.639], [-2.555, 3.613, -0.639], [0.0, 0.0, -0.639], [0.0, 3.613, -0.639], [-7.665, 6.323, 0.639], [-2.555, 6.323, 0.639], [-5.11, 6.323, 0.639], [-2.555, 2.71, 0.639], [-7.665, 9.936, 0.639], [0.0, 2.71, 0.639], [-6.387, 9.033, 0.639], [-3.832, 5.42, 0.639], [-6.387, 5.42, 0.639], [-1.278, 5.42, 0.639], [-8.942, 9.033, 0.639], [-1.278, 1.807, 0.639], [-6.387, 8.13, 1.916], [-3.832, 4.517, 1.916], [-6.387, 4.517, 1.916], [-1.278, 4.517, 1.916], [-8.942, 8.13, 1.916], [-1.278, 0.903, 1.916], [-7.665, 7.227, 1.916], [-5.11, 3.613, 1.916], [-5.11, 7.227, 1.916], [-2.555, 3.613, 1.916], [-10.22, 7.227, 1.916], [0.0, 3.613, 1.916], [-7.665, 6.323, 3.194], [-2.555, 6.323, 3.194], [-5.11, 6.323, 3.194], [-2.555, 2.71, 3.194], [-7.665, 9.936, 3.194], [0.0, 2.71, 3.194], [-6.387, 9.033, 3.194], [-3.832, 5.42, 3.194], [-6.387, 5.42, 3.194], [-1.278, 5.42, 3.194], [1.278, 1.807, 3.194], [-1.278, 1.807, 3.194], [-5.119, 3.61, 4.458], [-0.001, -0.002, 4.452], [-7.663, 7.219, 4.458], [-3.839, 4.507, 4.472], [-2.561, 3.606, 4.453], [0.003, 3.608, 4.453], [-5.11, 7.221, 4.459], [-6.388, 8.125, 4.477], [-1.279, 0.899, 4.477], [-1.281, 4.501, 4.471], [-6.394, 4.513, 4.474], [-8.94, 8.121, 4.477], [-3.848, 5.408, 5.73], [-6.385, 9.028, 5.735], [-2.57, 6.301, 5.742], [-1.286, 5.411, 5.725], [-7.662, 6.309, 5.75], [-2.564, 2.693, 5.741], [-1.28, 1.808, 5.728], [-7.661, 9.926, 5.743], [-6.394, 5.407, 5.735], [0.001, 2.698, 5.748], [1.282, 1.805, 5.731], [-5.124, 6.304, 5.748], [-5.122, 3.599, 6.973], [-0.001, 3.611, 6.98], [-2.567, 3.605, 6.975], [-0.006, -0.006, 6.983], [-7.666, 7.221, 6.988], [-5.117, 7.218, 6.987], [-3.848, 4.494, 7.025], [1.274, 4.505, 7.022], [-6.389, 8.116, 7.022], [-1.286, 4.495, 7.025], [-6.395, 4.496, 7.034], [-8.947, 8.111, 7.028], [-1.284, 1.797, 8.293], [-1.282, 5.397, 8.304], [-3.854, 5.397, 8.307], [-2.568, 6.255, 8.315], [-6.399, 9.018, 8.309], [-6.388, 5.409, 8.306], [1.269, 1.781, 8.31], [-0.003, 2.655, 8.327], [-7.688, 9.898, 8.331], [-2.563, 2.672, 8.328], [-7.661, 6.28, 8.335], [-5.122, 6.282, 8.339], [-5.11, 3.723, 9.309], [-0.008, 3.748, 9.323], [-7.663, 7.386, 9.347], [-2.565, 3.772, 9.349], [-0.013, 0.147, 9.353], [-5.125, 7.377, 9.36], [-3.86, 4.407, 9.59], [1.256, 4.444, 9.606], [-6.392, 8.075, 9.601], [-1.27, 4.418, 9.608], [-3.822, 8.007, 9.612], [-8.949, 8.006, 9.618], [0.412, 5.112, 11.926], [-6.423, 10.013, 12.054], [-5.537, 4.198, 12.022], [0.806, 2.219, 12.468], [-2.551, 4.717, 12.539], [-6.0, 7.057, 12.555], [-0.463, 0.463, 14.25], [-3.784, 2.861, 14.177], [-7.743, 8.279, 14.25], [-0.849, 3.373, 14.225], [-7.279, 5.241, 14.264], [-4.275, 5.922, 14.25], [0.799, 2.253, 16.701], [-6.001, 7.075, 16.313], [-2.535, 4.637, 15.999], [-9.015, 6.481, 16.429], [-5.521, 4.036, 16.425], [-2.142, 1.625, 16.492], [-7.759, 8.323, 18.64], [-4.236, 5.817, 18.503], [-0.787, 3.404, 18.767], [-0.428, 0.477, 18.786], [-7.305, 5.259, 18.509], [-3.832, 2.834, 18.621], [0.823, 2.216, 20.74], [-5.972, 7.029, 20.066], [-2.611, 4.668, 20.272], [-8.856, 6.39, 20.9], [-5.627, 4.062, 20.671], [-2.27, 1.738, 21.0]]}, "structure_relaxed_in_r2scan": {"lattice_angstrom": [[2.555, 3.613, 0.0], [-10.22, 7.227, 0.0], [-4.405, 0.862, 34.319]], "species": ["Ga", "Ga", "Ga", "Ga", "Ga", "Ga", "Ga", "Er", "Er", "Er", "N", "N", "N", "N", "N", "N", "B", "B", "B", "B", "B", "B", "N", "B", "N", "N", "N", "N", "B", "B", "B", "B", "N", "B", "N", "N", "N", "N", "N", "B", "B", "N", "B", "B", "B", "B", "B", "N", "N", "N", "N", "B", "N", "N", "B", "B", "B", "N", "N", "N", "N", "N", "N", "B", "B", "B", "B", "B", "B", "N", "N", "N", "N", "N", "N", "B", "B", "B", "B", "B", "B", "N", "N", "N", "N", "N", "N", "B", "B", "B", "B", "B", "B", "N", "N", "N", "N", "N", "N", "B", "B", "B", "B", "B", "B", "N", "N", "N", "N", "N", "N", "B", "B", "B", "B", "B", "B", "N", "N", "N", "N", "N", "N", "B", "B", "B", "B", "B", "B", "B", "B", "B", "N", "B", "B", "B", "N", "N", "N", "N", "N", "B", "B", "N", "B", "N", "N", "B", "N", "B", "N", "B", "N", "B", "B", "B", "B", "B", "B", "N", "N", "N", "N", "N", "N", "B", "B", "B", "N", "B", "B", "B", "N", "N", "N", "N", "N", "B", "B", "B", "B", "B", "B", "N", "N", "N", "N", "N", "N", "Er", "Er", "Er", "Ga", "Ga", "Ga", "Ga", "Ga", "Ga", "Ga", "Ga", "Ga", "Ga", "Ga", "Ga", "Er", "Er", "Er", "Ga", "Ga", "Ga", "Ga", "Ga", "Ga", "Ga", "Ga", "Ga", "Er", "Er", "Er"], "cartesian_positions_angstrom": [[-6.115, 7.225, -12.217], [-0.182, 0.128, -12.23], [-3.686, 7.926, -12.234], [-4.285, 2.73, -12.398], [-2.326, 4.049, -11.476], [-0.01, 2.636, -11.746], [-8.01, 6.004, -11.124], [-2.392, 1.452, -10.335], [-8.028, 8.656, -10.294], [-5.115, 6.693, -9.248], [-6.2, 4.607, -8.421], [-6.615, 8.149, -8.404], [-1.209, 4.514, -8.308], [-3.76, 4.562, -8.317], [1.245, 4.446, -8.294], [-9.028, 8.064, -8.261], [-5.03, 3.891, -8.096], [-2.514, 3.83, -8.208], [-7.739, 7.348, -8.066], [-0.052, 0.157, -8.041], [-0.012, 3.735, -8.056], [-6.406, 8.97, -7.117], [-7.689, 6.257, -7.067], [-6.349, 5.395, -7.079], [-2.535, 2.742, -7.065], [-2.519, 6.365, -7.052], [-0.02, 2.682, -7.016], [-7.701, 9.916, -7.024], [-1.255, 5.481, -7.054], [1.254, 1.808, -7.013], [-1.301, 1.833, -7.022], [-3.826, 5.484, -7.016], [-5.097, 6.277, -6.978], [-5.105, 7.199, -5.788], [-6.401, 8.104, -5.78], [-3.838, 8.113, -5.754], [-1.269, 4.54, -5.749], [-1.287, 0.91, -5.737], [-8.953, 8.119, -5.74], [-7.664, 7.199, -5.743], [-5.102, 3.641, -5.728], [-3.806, 4.529, -5.73], [-0.008, -0.001, -5.714], [-0.011, 3.635, -5.71], [-2.551, 3.648, -5.733], [-6.385, 9.012, -4.491], [-6.383, 5.41, -4.483], [-7.672, 6.311, -4.48], [-7.67, 9.928, -4.471], [0.0, 2.711, -4.469], [-2.549, 6.33, -4.468], [1.278, 1.799, -4.464], [-5.113, 6.32, -4.461], [-2.549, 2.714, -4.473], [-1.282, 1.815, -4.459], [-1.28, 5.433, -4.467], [-3.835, 5.43, -4.463], [-6.387, 8.13, -3.194], [-3.832, 4.517, -3.194], [-6.387, 4.517, -3.194], [-1.278, 4.517, -3.194], [-8.942, 8.13, -3.194], [-1.278, 0.903, -3.194], [-7.665, 7.227, -3.194], [-5.11, 3.613, -3.194], [-5.11, 7.227, -3.194], [-2.555, 3.613, -3.194], [-10.22, 7.227, -3.194], [0.0, 3.613, -3.194], [-7.665, 6.323, -1.916], [-2.555, 6.323, -1.916], [-5.11, 6.323, -1.916], [-2.555, 2.71, -1.916], [-7.665, 9.936, -1.916], [0.0, 2.71, -1.916], [-6.387, 9.033, -1.916], [-3.832, 5.42, -1.916], [-6.387, 5.42, -1.916], [-1.278, 5.42, -1.916], [1.278, 1.807, -1.916], [-1.278, 1.807, -1.916], [-6.387, 8.13, -0.639], [-3.832, 4.517, -0.639], [-6.387, 4.517, -0.639], [-1.278, 4.517, -0.639], [-8.942, 8.13, -0.639], [-1.278, 0.903, -0.639], [-7.665, 7.227, -0.639], [-5.11, 3.613, -0.639], [-5.11, 7.227, -0.639], [-2.555, 3.613, -0.639], [0.0, 0.0, -0.639], [0.0, 3.613, -0.639], [-7.665, 6.323, 0.639], [-2.555, 6.323, 0.639], [-5.11, 6.323, 0.639], [-2.555, 2.71, 0.639], [-7.665, 9.936, 0.639], [0.0, 2.71, 0.639], [-6.387, 9.033, 0.639], [-3.832, 5.42, 0.639], [-6.387, 5.42, 0.639], [-1.278, 5.42, 0.639], [-8.942, 9.033, 0.639], [-1.278, 1.807, 0.639], [-6.387, 8.13, 1.916], [-3.832, 4.517, 1.916], [-6.387, 4.517, 1.916], [-1.278, 4.517, 1.916], [-8.942, 8.13, 1.916], [-1.278, 0.903, 1.916], [-7.665, 7.227, 1.916], [-5.11, 3.613, 1.916], [-5.11, 7.227, 1.916], [-2.555, 3.613, 1.916], [-10.22, 7.227, 1.916], [0.0, 3.613, 1.916], [-7.665, 6.323, 3.194], [-2.555, 6.323, 3.194], [-5.11, 6.323, 3.194], [-2.555, 2.71, 3.194], [-7.665, 9.936, 3.194], [0.0, 2.71, 3.194], [-6.387, 9.033, 3.194], [-3.832, 5.42, 3.194], [-6.387, 5.42, 3.194], [-1.278, 5.42, 3.194], [1.278, 1.807, 3.194], [-1.278, 1.807, 3.194], [-5.11, 3.615, 4.463], [-0.002, -0.0, 4.47], [-7.664, 7.228, 4.474], [-3.834, 4.517, 4.465], [-2.555, 3.615, 4.473], [-0.0, 3.612, 4.469], [-5.11, 7.231, 4.471], [-6.386, 8.131, 4.467], [-1.28, 0.901, 4.464], [-1.277, 4.516, 4.468], [-6.386, 4.518, 4.464], [-8.943, 8.127, 4.471], [-3.838, 5.423, 5.741], [-6.384, 9.035, 5.749], [-2.556, 6.317, 5.73], [-1.273, 5.414, 5.749], [-7.661, 6.325, 5.747], [-2.555, 2.706, 5.745], [-1.278, 1.8, 5.744], [-7.666, 9.93, 5.742], [-6.389, 5.422, 5.745], [-0.0, 2.701, 5.741], [1.276, 1.802, 5.751], [-5.113, 6.326, 5.746], [-5.111, 3.617, 6.972], [0.002, 3.604, 7.012], [-2.554, 3.617, 7.026], [-0.013, -0.01, 7.016], [-7.652, 7.233, 7.029], [-5.112, 7.24, 7.024], [-3.84, 4.518, 7.007], [1.272, 4.506, 7.0], [-6.38, 8.14, 7.017], [-1.272, 4.507, 7.016], [-6.385, 4.519, 7.012], [-8.945, 8.108, 7.029], [-1.292, 1.804, 8.3], [-1.251, 5.411, 8.321], [-3.852, 5.435, 8.313], [-2.549, 6.283, 8.276], [-6.379, 9.063, 8.316], [-6.382, 5.444, 8.318], [1.268, 1.776, 8.32], [-0.003, 2.665, 8.301], [-7.687, 9.908, 8.302], [-2.551, 2.709, 8.314], [-7.644, 6.333, 8.319], [-5.118, 6.328, 8.327], [-5.088, 3.782, 9.226], [-0.004, 3.668, 9.455], [-7.615, 7.35, 9.528], [-2.548, 3.726, 9.538], [-0.062, 0.07, 9.474], [-5.116, 7.359, 9.524], [-3.867, 4.467, 9.553], [1.249, 4.494, 9.504], [-6.372, 8.198, 9.563], [-1.248, 4.5, 9.559], [-3.797, 8.055, 9.536], [-8.974, 8.02, 9.636], [0.282, 5.137, 11.52], [-6.394, 9.913, 11.53], [-5.693, 3.993, 11.703], [0.883, 2.229, 11.337], [-2.664, 4.392, 12.008], [-6.104, 6.868, 11.688], [-0.428, 0.482, 13.556], [-3.94, 2.687, 13.746], [-7.784, 8.244, 13.55], [-0.833, 3.312, 13.685], [-7.406, 5.141, 13.69], [-4.351, 5.754, 13.74], [0.776, 2.18, 15.724], [-6.08, 7.01, 15.705], [-2.613, 4.546, 15.645], [-9.055, 6.429, 15.722], [-5.621, 3.968, 15.791], [-2.168, 1.552, 15.834], [-7.801, 8.282, 17.872], [-4.338, 5.765, 17.826], [-0.912, 3.356, 17.937], [-0.475, 0.374, 17.942], [-7.344, 5.226, 17.787], [-3.945, 2.751, 17.894], [0.76, 2.145, 19.858], [-6.042, 7.006, 19.419], [-2.703, 4.584, 19.641], [-8.944, 6.366, 20.034], [-5.714, 4.028, 19.961], [-2.3, 1.609, 20.073]]}}, {"contact_face": "(110)", "contact_strains_percent": [5.3, 5.3], "area_angstrom2": 27.7, "formula": "B48Er6Ga12N48", "electron_barrier_eV": 2.24, "hole_barrier_eV": 3.54, "interface_energy_J_per_m2": 3.14, "rough_electron_barriers_at_the_semiconductors_upper_and_lower_faces_from_the_field_in_its_middle_eV": [1.97, 2.51], "k_mesh": [6, 4, 1], "largest_force_eV_per_angstrom": 0.195, "relaxation_settled": true, "thickest_mixed_layer_angstrom": 0.0, "contact_atoms": 18, "contact_atoms_over_3.6_angstrom_from_the_semiconductors": 14, "structure_from_the_learned_potential": {"lattice_angstrom": [[2.555, 3.613, 0.0], [-5.11, 3.613, 0.0], [0.313, 1.649, 35.192]], "species": ["Ga", "Er", "Ga", "Ga", "Er", "Er", "N", "N", "N", "B", "B", "B", "N", "N", "N", "B", "B", "B", "N", "N", "N", "B", "B", "B", "N", "B", "N", "B", "N", "B", "N", "N", "B", "N", "B", "B", "N", "N", "N", "B", "B", "B", "N", "N", "N", "B", "B", "B", "N", "N", "N", "B", "B", "B", "N", "N", "N", "B", "B", "B", "N", "N", "N", "B", "B", "B", "N", "N", "N", "B", "B", "B", "B", "N", "B", "N", "B", "N", "N", "B", "B", "N", "B", "N", "B", "B", "N", "N", "B", "N", "B", "B", "B", "N", "N", "N", "B", "B", "N", "N", "B", "N", "Ga", "Er", "Ga", "Ga", "Er", "Ga", "Ga", "Ga", "Ga", "Er", "Ga", "Ga"], "cartesian_positions_angstrom": [[-0.228, 3.451, -14.89], [-2.794, 5.276, -14.718], [-2.561, 2.386, -13.667], [-0.503, 0.942, -13.522], [-0.373, 3.532, -11.878], [-3.985, 3.405, -11.484], [0.003, 2.61, -9.626], [-2.544, 2.644, -9.603], [-2.543, 6.271, -9.562], [-1.267, 5.422, -9.512], [1.298, 1.941, -9.384], [-1.284, 1.942, -9.368], [1.276, 4.47, -8.336], [-3.821, 4.473, -8.334], [-1.275, 4.46, -8.326], [-5.098, 3.589, -8.288], [-2.548, 3.582, -8.298], [-0.004, 3.602, -8.277], [-2.555, 2.693, -7.031], [0.001, 2.688, -7.028], [-2.548, 6.312, -7.026], [-1.274, 5.405, -7.005], [-1.282, 1.799, -6.989], [1.288, 1.805, -6.986], [-1.275, 4.506, -5.75], [-2.548, 3.604, -5.739], [-1.275, 0.888, -5.753], [-0.0, 3.607, -5.732], [-3.825, 4.504, -5.746], [0.007, -0.009, -5.734], [0.004, 2.7, -4.475], [-2.553, 2.705, -4.478], [-1.272, 5.417, -4.464], [-2.55, 6.315, -4.474], [-1.276, 1.804, -4.464], [1.283, 1.806, -4.459], [-1.278, 4.517, -3.194], [-3.832, 4.517, -3.194], [-1.278, 0.903, -3.194], [-2.555, 3.613, -3.194], [-5.11, 3.613, -3.194], [0.0, 3.613, -3.194], [-2.555, 2.71, -1.916], [-2.555, 6.323, -1.916], [0.0, 2.71, -1.916], [-1.278, 5.42, -1.916], [1.278, 1.807, -1.916], [-1.278, 1.807, -1.916], [-1.278, 4.517, -0.639], [-3.832, 4.517, -0.639], [-1.278, 0.903, -0.639], [-2.555, 3.613, -0.639], [0.0, 0.0, -0.639], [0.0, 3.613, -0.639], [-2.555, 2.71, 0.639], [-2.555, 6.323, 0.639], [0.0, 2.71, 0.639], [-1.278, 5.42, 0.639], [-3.832, 5.42, 0.639], [-1.278, 1.807, 0.639], [-1.278, 4.517, 1.916], [-3.832, 4.517, 1.916], [-1.278, 0.903, 1.916], [-2.555, 3.613, 1.916], [-5.11, 3.613, 1.916], [0.0, 3.613, 1.916], [-2.555, 2.71, 3.194], [-2.555, 6.323, 3.194], [0.0, 2.71, 3.194], [-1.278, 5.42, 3.194], [1.278, 1.807, 3.194], [-1.278, 1.807, 3.194], [0.001, 3.61, 4.462], [-1.279, 0.892, 4.47], [-2.553, 3.609, 4.461], [-1.277, 4.506, 4.469], [-0.001, -0.003, 4.465], [-3.832, 4.505, 4.478], [0.001, 2.696, 5.742], [-1.277, 1.796, 5.733], [-1.281, 5.416, 5.729], [-2.557, 2.701, 5.746], [1.28, 1.797, 5.744], [-2.557, 6.315, 5.749], [0.006, 3.603, 6.974], [-2.556, 3.611, 6.984], [1.278, 4.504, 7.028], [-1.277, 4.506, 7.019], [0.003, -0.017, 7.018], [-3.828, 4.501, 7.042], [-1.279, 5.426, 8.272], [-1.276, 1.779, 8.304], [-3.814, 5.389, 8.324], [0.011, 2.642, 8.328], [-2.554, 2.678, 8.324], [-2.55, 6.288, 8.341], [0.01, 3.743, 9.292], [-2.552, 3.765, 9.351], [1.24, 4.475, 9.576], [-1.253, 4.417, 9.564], [-0.022, 0.029, 9.605], [-3.81, 4.444, 9.654], [-3.191, 5.848, 11.349], [-0.047, 5.128, 11.59], [-0.128, 2.515, 13.026], [-2.348, 4.057, 13.14], [-2.486, 6.94, 14.37], [-0.07, 4.904, 14.496], [0.125, 2.378, 15.902], [-2.541, 4.264, 15.919], [-2.493, 6.878, 17.426], [0.097, 5.119, 17.376], [-2.545, 4.268, 18.828], [0.107, 2.392, 18.886]]}, "structure_relaxed_in_r2scan": {"lattice_angstrom": [[2.555, 3.613, 0.0], [-5.11, 3.613, 0.0], [0.24, 1.665, 35.002]], "species": ["Ga", "Er", "Ga", "Ga", "Er", "Er", "N", "N", "N", "B", "B", "B", "N", "N", "N", "B", "B", "B", "N", "N", "N", "B", "B", "B", "N", "B", "N", "B", "N", "B", "N", "N", "B", "N", "B", "B", "N", "N", "N", "B", "B", "B", "N", "N", "N", "B", "B", "B", "N", "N", "N", "B", "B", "B", "N", "N", "N", "B", "B", "B", "N", "N", "N", "B", "B", "B", "N", "N", "N", "B", "B", "B", "B", "N", "B", "N", "B", "N", "N", "B", "B", "N", "B", "N", "B", "B", "N", "N", "B", "N", "B", "B", "B", "N", "N", "N", "B", "B", "N", "N", "B", "N", "Ga", "Er", "Ga", "Ga", "Er", "Ga", "Ga", "Ga", "Ga", "Er", "Ga", "Ga"], "cartesian_positions_angstrom": [[-0.172, 3.44, -14.768], [-2.774, 5.264, -14.711], [-2.521, 2.419, -13.618], [-0.432, 0.869, -13.444], [-0.298, 3.484, -11.793], [-3.904, 3.392, -11.381], [-0.017, 2.691, -9.578], [-2.557, 2.644, -9.58], [-2.546, 6.329, -9.534], [-1.296, 5.399, -9.552], [1.294, 1.958, -9.5], [-1.286, 1.99, -9.35], [1.277, 4.518, -8.313], [-3.828, 4.52, -8.333], [-1.286, 4.492, -8.306], [-5.096, 3.624, -8.328], [-2.561, 3.612, -8.334], [-0.009, 3.633, -8.312], [-2.562, 2.716, -7.022], [0.001, 2.716, -7.019], [-2.554, 6.333, -7.018], [-1.283, 5.424, -7.03], [-1.283, 1.821, -7.006], [1.283, 1.819, -7.025], [-1.28, 4.522, -5.747], [-2.557, 3.617, -5.748], [-1.279, 0.912, -5.745], [-0.001, 3.62, -5.746], [-3.833, 4.518, -5.75], [-0.001, 0.002, -5.75], [0.0, 2.713, -4.47], [-2.555, 2.714, -4.469], [-1.278, 5.423, -4.469], [-2.556, 6.326, -4.469], [-1.278, 1.811, -4.466], [1.277, 1.808, -4.472], [-1.278, 4.517, -3.194], [-3.832, 4.517, -3.194], [-1.278, 0.903, -3.194], [-2.555, 3.613, -3.194], [-5.11, 3.613, -3.194], [0.0, 3.613, -3.194], [-2.555, 2.71, -1.916], [-2.555, 6.323, -1.916], [0.0, 2.71, -1.916], [-1.278, 5.42, -1.916], [1.278, 1.807, -1.916], [-1.278, 1.807, -1.916], [-1.278, 4.517, -0.639], [-3.832, 4.517, -0.639], [-1.278, 0.903, -0.639], [-2.555, 3.613, -0.639], [0.0, 0.0, -0.639], [0.0, 3.613, -0.639], [-2.555, 2.71, 0.639], [-2.555, 6.323, 0.639], [0.0, 2.71, 0.639], [-1.278, 5.42, 0.639], [-3.832, 5.42, 0.639], [-1.278, 1.807, 0.639], [-1.278, 4.517, 1.916], [-3.832, 4.517, 1.916], [-1.278, 0.903, 1.916], [-2.555, 3.613, 1.916], [-5.11, 3.613, 1.916], [0.0, 3.613, 1.916], [-2.555, 2.71, 3.194], [-2.555, 6.323, 3.194], [0.0, 2.71, 3.194], [-1.278, 5.42, 3.194], [1.278, 1.807, 3.194], [-1.278, 1.807, 3.194], [0.003, 3.612, 4.466], [-1.276, 0.903, 4.47], [-2.557, 3.617, 4.465], [-1.275, 4.516, 4.468], [0.001, -0.004, 4.474], [-3.836, 4.519, 4.474], [-0.0, 2.703, 5.745], [-1.28, 1.804, 5.746], [-1.276, 5.421, 5.743], [-2.555, 2.714, 5.747], [1.28, 1.804, 5.755], [-2.553, 6.319, 5.754], [0.004, 3.615, 6.994], [-2.555, 3.63, 7.003], [1.274, 4.518, 7.022], [-1.272, 4.524, 7.021], [-0.003, -0.007, 7.044], [-3.834, 4.512, 7.03], [-1.285, 5.456, 8.317], [-1.284, 1.799, 8.337], [-3.82, 5.411, 8.342], [0.0, 2.67, 8.311], [-2.556, 2.715, 8.32], [-2.557, 6.32, 8.326], [0.008, 3.749, 9.313], [-2.558, 3.798, 9.382], [1.23, 4.499, 9.575], [-1.253, 4.458, 9.552], [-0.026, 0.031, 9.659], [-3.815, 4.486, 9.624], [-3.147, 5.908, 11.326], [-0.084, 5.041, 11.585], [-0.137, 2.415, 12.942], [-2.444, 3.982, 13.01], [-2.502, 6.869, 14.314], [-0.085, 4.858, 14.458], [0.083, 2.296, 15.83], [-2.584, 4.194, 15.841], [-2.505, 6.868, 17.303], [0.074, 5.08, 17.298], [-2.604, 4.223, 18.682], [0.12, 2.363, 18.708]]}}], "notes_on_the_results": {"notes": ["the relaxation of cell 1 stopped before it had settled, so those values aren't a fully relaxed interface's", "the search could add or remove atoms at the chemical potentials given, as if from a reservoir, and the interface energy includes what that gained; had the two crystals been their only source, with pure elements left over, the same cells would give 3.63 J/m², or less if those elements reacted in turn"]}, "run_times": ["structure search with the learned potential PET-MAD, 2 runs (114 to 219 atoms): 798 to 854 s each on 16 vCPUs (AMD EPYC, Intel Xeon).", "r²SCAN relaxation in our DFT code, 2 runs (114 to 219 atoms): 171 to 918 s each on 16 vCPUs (AMD EPYC).", "r²SCAN single point in our DFT code (219 atoms): 456 s on 16 vCPUs (AMD EPYC).", "r²SCAN single point in our DFT code (114 atoms): 127 s on 16 vCPUs (Intel Xeon)."]}